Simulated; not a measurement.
{"formula": "Sc4Ru7Ge6", "space_group": "Im-3m", "property": "phonon-limited electrical resistivity", "method": {"name": "Harmonic phonons and their coupling to the electrons by linear response in r²SCAN, without spin–orbit coupling, and then the Boltzmann equation, whose result our own script scales to the converged plasma energy", "program": "dft", "known_error": "In our tests it gave 0.35 to 1.6 times the measured resistivities of 37 compounds, and typically 0.85 times."}, "notes": ["The mesh of phonons stands for a supercell 14 Å wide. The electrons' smearing of 0.4 eV, with which the phonons were calculated, can hide a weak charge-density wave. For the sums over the Fermi surface, the phonons and their coupling were interpolated onto a much denser mesh.", "The wire is a square one along an edge of the cubic cell, whose walls scatter every electron diffusely. Wires in other directions may differ: in our two tests on cubic metals, they gave up to 7% more in NiAl, and about twice as much in ReO₃.", "The mean free path isn't scaled to the converged plasma energy, and its convergence with the mesh for the Fermi surface wasn't checked. With an eighth of the points on the mesh for the Fermi surface, the resistivity comes out within 1%, and the wire's differs by under 1%. The full mesh's density of states is within 3% of the converged one. The phonons' own mesh wasn't refined.", "In our tests on 20 superconductors, λ in r²SCAN was typically 1.5 times the value inferred from experiment."], "caution": "Some of these results are doubtful; see the notes after them.", "values": {"resistivity_300K_microohm_cm": 95, "resistivity_rise_300K_percent_per_K": 0.36, "resistivity_77K_microohm_cm": 14, "resistivity_of_8nm_wire_along_best_of_three_axes_300K_microohm_cm": 120, "current_weighted_mean_free_path_300K_nm": 3.1, "drude_lifetime_300K_fs": 10, "electronic_thermal_conductivity_by_wiedemann_franz_300K_W_per_m_K": 7.7, "plasma_energy_eV": 2.2, "root_mean_square_fermi_speed_1e6_m_per_s": 0.23, "states_of_both_spins_at_fermi_level_per_eV_per_atom": 0.54, "electron_phonon_coupling_lambda": 0.37, "transport_electron_phonon_coupling": 0.39, "phonon_energy_below_which_half_of_the_transport_coupling_lies_meV": 18, "phonon_energy_below_which_half_of_the_resistivity_at_77K_lies_meV": 16}, "structure": {"cell": {"a": 8.11}, "sites": [["Sc", "8c", 0.25, 0.25, 0.25], ["Ru", "2a", 0, 0, 0], ["Ru", "12d", 0.25, 0, 0.5], ["Ge", "12e", 0.3104, 0, 0]], "relaxed_in": "r²SCAN", "starting_structure": "a calculated one from the Materials Project"}, "ground_state": {"method": "r²SCAN", "program": "dft", "energy_above_hull_meV_per_atom": 12, "magnetic_order": "none"}, "notes_on_the_results": {"notes": ["The density of states is averaged over much less than 0.1 eV, and a mean over that range differs from it.", "In μΩ cm, the resistivity is 1207 times the transport coupling, λ_tr, over the square of the plasma energy in eV, times 0.96 for how fully 300 K excites the phonons, and times 1.04 for the rest: the current favours the states that scatter least, and the bands change within kT of the Fermi level. The rise with temperature and the value at 77 K are by Ziman's formula, which at 77 K lay 10 to 80% above the full Boltzmann equation in our tests."]}, "run_times": {"this_property": ["r²SCAN single point, 2 runs (17 atoms): 5 s (32 k-points) and 7 s (7×7×7 k-mesh) on 4 vCPUs (AMD EPYC).", "r²SCAN relaxation (17 atoms, 6×6×6 k-mesh, 2 steps): 7 s on 16 vCPUs (AMD EPYC).", "r²SCAN DFPT electron–phonon coupling with its ground state, Boltzmann resistivity and Eliashberg equations (17 atoms, 4×4×4 k-mesh, 2×2×2 q-mesh, 12×12×12 fine k- and q-mesh): 17 min on 60 vCPUs (Intel Xeon).", "Together these used 17 vCPU-hours."]}}